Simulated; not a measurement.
{"formula": "Sr5Al5Bi", "space_group": "P-6m2", "property": "electron–phonon coupling and superconductivity", "method": {"name": "An attempt at harmonic phonons and their coupling to the electrons by linear response in PBEsol, with spin–orbit coupling, and then at the isotropic Eliashberg equations, with an assumed μ* of 0.13, the conventional value (arXiv:cond-mat/9604124), which we take at the phonons' root mean square energy", "program": "dft"}, "notes": ["The second relaxation has no spin–orbit coupling.", "It's in PBEsol since we don't run r²SCAN's linear response with spin–orbit coupling."], "caution": "Some of these results are doubtful; see the notes after them.", "structure": {"cell": {"a": 5.848, "c": 10.85}, "sites": [["Sr", "1a", 0, 0, 0], ["Sr", "2h", "1/3", "2/3", 0.3284], ["Sr", "2i", "2/3", "1/3", 0.2109], ["Al", "2g", 0, 0, 0.3085], ["Al", "3k", 0.8266, 0.1734, 0.5], ["Bi", "1c", "1/3", "2/3", 0]], "relaxed_in": "r²SCAN", "starting_structure": "a calculated one, made by putting other elements into a structure from the Materials Project or the Crystallography Open Database and relaxing it with the learned potential PET-OMat"}, "values": {"electron_phonon_coupling_lambda": null, "superconducting_temperature_K": null}, "ground_state": {"method": "r²SCAN", "program": "dft", "energy_above_hull_meV_per_atom": 9, "magnetic_order": "none"}, "notes_on_the_results": {"notes": ["No value is given. It is a semimetal or a poor metal, with a plasma energy of 1.0 eV in PBEsol, whose few carriers depend too much on the functional and the mesh.", "The run's numbers follow all the same. They may be far off.", "The DFT code relaxed the crystal again in PBEsol, where its volume is 3.3% smaller. Linear response gave its harmonic phonons and their coupling to the electrons, with spin–orbit coupling, on a mesh that stands for a supercell 12 Å wide. The electrons' smearing of 0.4 eV, with which the phonons were calculated, can hide a weak charge-density wave. For the sums over the Fermi surface, the phonons and their coupling were interpolated onto a much denser mesh.", "Coupling: λ = 0.07, with 0.10 states per eV per atom at PBEsol's Fermi level. The phonons that couple have a logarithmic mean of 13.4 meV and a root mean square of 19.3 meV, so λ⟨ω²⟩ = 27 meV². That product goes inversely as the mass of the atoms that move, so it weighs light atoms most, and compares the strength of scattering only between crystals of like masses. The highest phonon is 41.3 meV.", "Phonons under 14.1 meV give half of λ. By wavevector, the 22% of the zone that couples most strongly gives half. The three lowest of the 33 branches give 15%. By the atoms that move, Sr gives 0.03, Al gives 0.03 and Bi gives 0.01.", "Transition: the isotropic Eliashberg equations give none down to 0.1 K with an assumed repulsion of μ* = 0.13, or even 0.10.", "The coupling makes the electrons 1 + λ = 1.07 times as heavy, and with that their heat capacity over the temperature is γ = 2.90 mJ/(mol K²) per formula unit. The bands alone give a plasma energy of E = 1.0 eV and a Fermi speed of v = 0.32 × 10⁶ m/s, in the mean over directions. With no isotropic transition, no gap, penetration depth or coherence length is given.", "With an eighth of the points on the mesh for the Fermi surface, λ comes out 2% higher. The full mesh's density of states is within 3% of the converged one. The phonons' own mesh wasn't refined."], "on_the_method": {"known_error": "In our tests on 11 heavy superconductors it gave 0.4 to 3.4 times the measured transition temperatures, and typically 0.8 times. Those runs had passed the checks that this one failed."}}, "run_times": {"this_property": ["PBEsol single point, 2 runs (11 atoms): 10 s (48 k-points) and 21 s (405 k-points) on 4 vCPUs (Intel Xeon).", "PBEsol relaxation (11 atoms, 196 k-points, 5 steps): 30 s on 4 vCPUs (Intel Xeon).", "PBEsol+SOC DFPT electron–phonon coupling with its ground state, Boltzmann resistivity and Eliashberg equations (11 atoms, 6×6×6 k-mesh, 2×2×2 q-mesh, 14×14×14 fine k- and q-mesh): 62 min on 60 vCPUs (Intel Xeon).", "Together these used 62 vCPU-hours."]}}